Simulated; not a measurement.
{"formula": "Tl2BrF3", "space_group": "C2/m", "property": "spin–orbit splittings at the band edges", "method": {"name": "r²SCAN with spin–orbit coupling", "program": "dft", "known_error": "In our tests on 11 semiconductors with no atom heavier than tellurium, r²SCAN's split-off energies were typically 5% under the measured ones (in Carrier and Wei, arXiv:cond-mat/0403409), while its gaps are usually too narrow, and its spin splittings have had only one test against measurement (Sakano et al., arXiv:1205.3005)."}, "notes": ["The bands, and so the gap, were made self-consistent with spin–orbit coupling, with no atom moved.", "The crystal has an inversion, which with time reversal keeps every level twofold, so no band's spins are split.", "Coordinates of k are in the reciprocal axes of the conventional cell.", "The remaining notes are on the crystal's structure and ground state.", "The gap of a halide in r²SCAN+rVV10 is typically 25 to 35% too narrow, by our tests."], "structure": {"cell": {"a": 16.909, "b": 4.37, "c": 8.083, "beta": 120.25}, "sites": [["Tl", "4i", 0.1199, 0, 0.1951], ["Tl", "4i", 0.3831, 0, 0.1863], ["Br", "4i", 0.1689, 0, 0.5484], ["F", "4i", 0.0265, 0, 0.8719], ["F", "4i", 0.2073, 0, 0.0737], ["F", "4i", 0.3947, 0, 0.8667]], "relaxed_in": "r²SCAN+rVV10", "starting_structure": "a calculated one from the Alexandria database"}, "values": {"r²SCAN_gap_without_the_coupling_eV": 1.96, "r²SCAN_gap_with_the_coupling_eV": 1.93, "valence_top_at": "near k = (0.58, 0, 0.04)", "conduction_bottom_at": "zone-boundary point k = (1, 0, −0.5)", "valence_spin_splitting_meV": 0, "valence_spin_splitting_coefficient_α_eV_Å": 0, "conduction_spin_splitting_meV": 0, "conduction_spin_splitting_coefficient_α_eV_Å": 0}, "ground_state": {"method": "r²SCAN+rVV10", "program": "dft", "energy_above_hull_meV_per_atom": 7, "magnetic_order": "none"}, "notes_on_the_results": {"notes": ["Without the coupling, neither edge is a threefold level that lies clear of the other bands, so no split-off energy is given."]}, "run_times": {"this_property": ["r²SCAN single point, 2 runs (12 atoms): 8 s (48 k-points) and 17 s (160 k-points) on 4 vCPUs (AMD EPYC).", "r²SCAN single point with band energies (12 atoms, 48 k-points, bands at 85 k-points): 10 s on 16 vCPUs (AMD EPYC).", "r²SCAN single point with band energies (12 atoms, 48 k-points, bands at 22 k-points): 14 s on 4 vCPUs (AMD EPYC).", "r²SCAN+SOC single point with band energies (12 atoms, 48 k-points, with a search for the band edges over many further k-points): 15 s on 16 vCPUs (AMD EPYC).", "Together these used 9.3 vCPU-minutes."]}}